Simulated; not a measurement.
{"formula": "RbAuPo2", "space_group": "P4/mbm", "property": "relaxed structure and formation energy", "method": {"name": "r²SCAN+rVV10", "program": "our DFT code", "known_error": "On compounds with a large volume per atom in our tests, it missed measured formation enthalpies by 0.06 eV per atom and volumes by 1.7% on average."}, "notes": ["A learned potential took the relaxation's first steps, and DFT finished it. No distortion of lower symmetry was looked for, except any that an order of spins or orbitals brings, so the crystal may be unstable against one.", "The values with spin–orbit coupling rest on a further run, with no atom moved. All the others leave it out. In our tests on six compounds, our DFT code and VASP differed by 0.01 eV per atom on average in the coupling's effect on the formation energy. The states at the Fermi level that it has with the coupling are averaged over about 0.1 eV.", "The hull is built from a list of measured and predicted phases of these elements, in the same method. Most of those were relaxed by a learned potential and then loosely by DFT, which in a few left the potential's cell as it was.", "In our tests the cohesive energies of 22 transition metals missed by 0.4 eV per atom on average, and a compound carries its elements' errors in proportion.", "Without spin–orbit coupling, which lowers free atoms of Tl, Pb, Bi and Po, the cohesive energy is too high.", "The density takes Po's mass number as 209.", "The formation energy is relative to bcc Rb, fcc Au and simple cubic Po.", "Our list of phases has no other structure of this formula, so none was compared.", "Nearly all the compounds of Po from which the hull is built are copies of like elements' compounds, so a missing competing phase is likelier than usual.", "Polonium has no stable isotope, so this crystal is radioactive.", "Without spin–orbit coupling, the gap in r²SCAN+rVV10 of a compound of Pb, Bi or Po can be far wider than the real one, as it is in PbTe and Bi₂Te₃.", "With spin–orbit coupling a gap in r²SCAN+rVV10 is usually too narrow, so it needn't be nearer the real one than the gap without."], "caution": "Some of these results are doubtful; see the notes after them.", "values": {"formation_energy_eV_per_atom": -0.446, "energy_above_hull_meV_per_atom": 42, "cohesive_energy_eV_per_atom": 2.83, "band_gap_eV": 0.62, "gap_is_direct": false, "least_direct_gap_eV": 0.97, "density_g_per_cm3": 7.94, "volume_Å3_per_atom": 36.64, "magnetic_order": "none", "formation_energy_with_spin_orbit_eV_per_atom": -0.397, "band_gap_with_spin_orbit_eV": 0.0, "states_at_fermi_level_with_spin_orbit_per_eV_per_atom": 0.17, "dimensions_of_bonding": 3, "is_polar": false, "nearest_neighbours_Å": {"Au–Po": 2.77, "Rb–Po": 3.8}, "neighbours": {"Rb": "8 Po at 3.80 Å, 2 Rb at 4.14 Å and 4 Au at 4.21 Å", "Au": "4 Po at 2.77 Å, 2 Au at 4.14 Å and 4 Rb at 4.21 Å", "Po": "2 Au at 2.77 Å (97° apart), 1 Po at 3.67 Å and 4 Rb at 3.80 Å"}, "lowest_mixture_of_other_formulas": [{"formula": "Rb2Po3", "space_group": "Pnma", "share_of_atoms": 0.625, "formation_energy_eV_per_atom": -0.775, "structure_is_by_analogy": true}, {"formula": "AuPo2", "space_group": "P-3m1", "share_of_atoms": 0.188, "formation_energy_eV_per_atom": -0.021, "structure_is_by_analogy": true}, {"formula": "Au", "share_of_atoms": 0.188}], "energy_above_that_mixture_meV_per_atom": 42}, "structure": {"cell": {"a": 8.412, "c": 4.142}, "sites": [["Rb", "2a", 0, 0, 0], ["Au", "2d", 0, 0.5, 0], ["Po", "4h", 0.1541, 0.6541, 0.5]], "relaxed_in": "r²SCAN+rVV10", "before_relaxation": {"source": "a guess, made by putting other elements into another crystal's structure, with its cell estimated from like compounds, by learned potentials and a fit to DFT's volumes", "space_group": "P4/mbm", "cell": {"a": 8.633, "c": 4.157}, "sites": [["Rb", "2a", 0, 0, 0], ["Au", "2d", 0, 0.5, 0], ["Po", "4h", 0.1521, 0.6521, 0.5]]}}, "notes_on_the_results": {"notes": ["With a gap as narrow as this crystal's, r²SCAN+rVV10 can put the wrong valley lowest, as it does in Ge.", "The relaxed crystal is itself among the listed phases, one built by analogy with a form of RbAuTe₂.", "No moments survive from a start with parallel spins.", "The band gap is indirect, from Z to a point near k = (0.32, 0.32, 0.23). The least direct gap lies at a point near k = (0.18, 0.1, 0.2). Here k is in the reciprocal axes of the conventional cell.", "With spin–orbit coupling it has no gap, as the valence and conduction bands overlap by at least 0.06 eV."]}, "run_times": {"relaxation_and_ground_state": ["The learned potential PET-MAD, first guess at the structure, which DFT may not use (8 atoms): 13 s on 4 vCPUs (Intel Xeon).", "Our DFT code, r²SCAN+rVV10 single point, 3 runs (8 atoms): from 21 s (54 k-points) to 37 s (192 k-points) on 4 vCPUs (Intel Xeon), summing to 88 s.", "Our DFT code, r²SCAN+rVV10 relaxation (8 atoms, 72 k-points, 14 steps): 3.1 min on 4 vCPUs (Intel Xeon).", "Our DFT code, r²SCAN+rVV10 relaxation (8 atoms, 160 k-points, 9 steps): 56 s on 16 vCPUs (Intel Xeon).", "Our DFT code, r²SCAN+rVV10 single point with band energies (8 atoms, 72 k-points, bands at 74 k-points): 7 s on 16 vCPUs (AMD EPYC).", "Our DFT code, r²SCAN+rVV10 single point with band energies, 2 runs (8 atoms, 72 k-points): 21 s (bands at 11 k-points) and 31 s (bands at 34 k-points) on 4 vCPUs.", "Our DFT code, r²SCAN+rVV10+SOC single point with band energies (8 atoms, 54 k-points, bands at 13 k-points): 27 s on 16 vCPUs (AMD EPYC).", "Our DFT code, r²SCAN+rVV10+SOC single point with density of states (8 atoms, 64 k-points, 512-point k-mesh for the density of states): 2.3 min on 16 vCPUs (Intel Xeon).", "Together these used 83 vCPU-minutes."]}}